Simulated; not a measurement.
{"formula": "Mg10In6Ga", "space_group": "P-31m", "property": "optical response and colour of a metal", "method": {"name": "r²SCAN", "program": "dft", "known_error": "In our tests on 21 metals, its reflectance near 633 nm missed the measured one by 4 percentage points in the median, but by 19 to 28 in copper, TiN and AuAl₂, and in an earlier test by 38 in VN."}, "notes": ["The spectrum is that of independent particles, without local fields or spin–orbit coupling. The free electrons' damping isn't calculated, but taken as 0.1 eV. The transitions between bands are smeared by 0.1 eV, and their lifetimes, which would smooth peaks and dips, are left out.", "A reflectance is a flat surface's at normal incidence, and the colour is that of its mirror reflection in daylight. They and ε are means over polarisations. The film is free-standing and has that mean ε, and the sunlight is AM1.5G. The sphere is far smaller than the wavelength, and a value for a range is a mean over photon energy.", "The lowest plasmon is taken as the first energy at which ε₁ rises through zero with an ε₂ under 2, or under 5 if that zero is sharp. The strongest peak of energy loss can lie far higher. Over 8 eV ε₁ often grazes zero, so the plasmon can be many eV wide, and another zero could have counted. Its energy hasn't been tested against measurement."], "structure": {"cell": {"a": 8.645, "c": 6.007}, "sites": [["Mg", "2c", "1/3", "2/3", 0], ["Mg", "2d", "1/3", "2/3", 0.5], ["Mg", "6k", 0.2641, 0, 0.2742], ["In", "6k", 0.3866, 0, 0.7587], ["Ga", "1a", 0, 0, 0]], "relaxed_in": "r²SCAN", "starting_structure": "a calculated one from the Alexandria database"}, "values": {"unscreened_plasma_energy_of_free_electrons_eV": 5.7, "polarisation_of_plasmon_and_onset": "none, as they are those of the mean ε", "lowest_plasmon_eV": 11.53, "interband_onset_eV": null, "reflectance_percent": {"450 nm": 80, "550 nm": 81, "633 nm": 83, "650 nm": 83}, "permittivity_at_633_nm": {"ε1": -28, "ε2": 18}, "interband_ε2": {"0.5 eV": 178, "0.75 eV": 81, "1 eV": 54, "1.25 eV": 40, "1.5 eV": 32, "2 eV": 17, "3 eV": 7.6, "5 eV": 1.4}, "plasmonic_quality_−ε1/ε2_at_633_nm": 1.5, "colour_CIELAB": {"L*": 92, "a*": 1, "b*": 1, "C*": 1}, "sunlight_absorbed_by_an_opaque_piece_percent": 17, "daylight_through_a_10_nm_film_percent": 18, "width_of_hyperbolic_range_eV": 0.0, "absorption_of_a_small_sphere_in_water_um2_per_um3": {"400 to 700 nm": 7.8, "700 to 1350 nm": 1.8}, "mean_interband_ε2_from_800_to_2500_nm": 65}, "ground_state": {"method": "r²SCAN", "program": "dft", "energy_above_hull_meV_per_atom": 59, "magnetic_order": "none"}, "notes_on_the_results": {"notes": ["The free electrons' plasma energy is 5.70 eV (5.7 across c and 5.8 along c). With the transitions between bands, the lowest plasmon lies at 11.53 eV, where the mean ε₁ rises through zero and ε₂, with the free electrons' part, is 0.10.", "The mean ε₂ of the transitions between bands is already over 1 at 0.3 eV, the lowest energy that is looked at, so no onset is given. A clear window, in which it stays under 1 just above the plasmon, is looked for only where the plasmon lies under 5 eV.", "At 633 nm, depending on the polarisation, it reflects 85% across c and 79% along c, a contrast of 6 points.", "The absorption of a small sphere of it in water has no strong, clear peak between 0.5 and 5 eV, but rises to 147 μm² per μm³ by 5 eV. The sphere's plasmon needs ε₁ near −3.5 and a small ε₂."]}, "run_times": {"this_property": ["r²SCAN single point with independent-particle optics (17 atoms, 175 k-points, 208 bands, k·p interpolation between the k-points): 2.2 min on 4 vCPUs (Intel Xeon)."]}}